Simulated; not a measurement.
{"material": "amorphous SiO₂/largely crystalline HfO₂ with an oxide layer of 75% Sc and 25% In", "family": "dipole layers between amorphous silica and largely crystalline hafnia", "design": {"dopant": "Sc", "codopant": "In", "share": 25}, "added_cations_1e14_per_cm2": {"In": 1.81, "Sc": 5.44}, "method": "Learned potentials made this structure. NEP89 quenched the two films, and PET-MAD relaxed them, and then, with every mass set to 25 u, melted the middle of the stack at 5000 K, held it at 3200 K for 4.5 ps, cooled it to 1400 K in 9 ps and then to 100 K, and relaxed it. r²SCAN at 500 eV (PAW, Γ point, dipole correction) then relaxed it for up to 12 steps, towards 0.12 eV/Å. Atoms tagged 0 stayed where the potentials put them, and those tagged 2 moved as one body. The undoped stacks' and crystalline oxides' values were calculated beforehand in the DFT code, with the same PAW files. A threshold shift is the vacuum step of a blank, which is the same stack with a layer of HfO₂, less this stack's.", "check_against_measurements": "This method missed its check: for six elements, differences between mean shifts were 0.32 V off, where 0.25 was allowed and predicting no change gives 0.44. That supports a large change's direction, and not its size. The other quantities are unchecked. No measured shift was compared for In. Measured with Sc alone, in other stacks: −0.05 V for a whole film of its oxide, with fixed charge taken out (Adachi et al., ECS Transactions 11(4), 157, 2007).", "limits": "There is no silicon channel, gate metal or fixed charge, and the layer was put at the interface by hand. The potentials have no explicit long-range electrostatics. PET-MAD's energies favour large dipoles more than r²SCAN's do, so it probably exaggerates differences between layers. The slab's free faces can set its gap. The melt's height is fixed by an assumed volume for each oxide, which the added thickness mostly repeats.", "note": "This is one small glass. Its step scatters from glass to glass by 0.6 to 1.2 V, depending on the layer, so only the mean of many is a prediction. A state's shares are as the DFT code divides it among the atoms, and another division would give other shares.", "zero_of_the_shifts": "The blank only adds HfO₂ to HfO₂, which should shift nothing, yet its vacuum step lies 0.26 ± 0.05 V from that of the stack with no layer, for an unknown cause. So the zero of these shifts is unsure by about that much, and those from the blank were mostly more negative than the measured ones. This layer's mean shift is negative from the blank and positive from the stack with no layer, so the calculation doesn't show which way it moves a threshold.", "threshold_shift_of_all_cells_V": {"mean": -0.006, "standard_error": 0.071, "cells": 124, "mean_from_the_stack_with_no_layer": 0.261}, "r2SCAN": {"vacuum_step_hafnia_less_silica_eV": -1.383, "slab_gap_eV": 3.484, "highest_filled_state_shares": {"O": 0.94, "Si": 0.04, "Hf": 0.01, "Sc": 0.01, "In": 0.0}, "lowest_empty_state_shares": {"O": 0.48, "Si": 0.02, "Hf": 0.07, "Sc": 0.03, "In": 0.4}, "threshold_shift_V": -0.458, "largest_force_left_eV_per_angstrom": 0.099, "dopants": {"In": {"effective_coordination_number": 4.35, "oxygen_bond_angstrom": 2.076, "share_of_its_oxygens_on_Si": 0.11, "share_of_its_oxygens_on_Hf": 0.89}, "Sc": {"effective_coordination_number": 5.21, "oxygen_bond_angstrom": 2.1, "share_of_its_oxygens_on_Si": 0.64, "share_of_its_oxygens_on_Hf": 0.48}}, "Si_O_Si_bridges": 39, "oxygens_on_one_Si": 18, "O_O_bonds": 0}, "structure_from_the_learned_potentials": {"cell_angstrom": [10.5, 10.5, 29.0], "elements": "O Si O Si O O Si Si O Si O Si O O O O Si O O O O Si Si O O O Si O O O O O Si O O O O Si O O O O Si O O Si Si Si O O O Si O O Si O O O O O O Si Si O O O O O Si Si Si Si O Hf O O Hf O O O Hf Hf O O O Hf O Hf O Hf O O Hf O O O O Hf O O O O O Hf Hf O O Hf Hf O O Hf Hf O Hf O O Hf O O O O O O O O Hf O Hf O Hf O O O O O O Hf O O O Hf Hf Hf O O O O O O Sc O Sc Sc O O In O O O In Sc Sc Sc", "tags": "00111000011111000101011110011001010101110110101111110011011000000000001111222222211212111121222212111111212122222222212111122221112212121111211111111111111111111111", "positions_angstrom": [[10.264, 2.8, 5.59], [2.263, 7.018, 7.134], [5.458, 1.569, 15.253], [7.639, 0.536, 12.186], [3.757, 7.058, 11.053], [3.798, 2.827, 8.379], [10.419, 5.594, 7.63], [8.931, 3.667, 6.099], [3.517, 6.931, 6.131], [5.333, 7.446, 11.058], [4.53, 1.074, 10.253], [4.164, 2.673, 9.995], [7.962, 0.548, 15.18], [5.406, 8.986, 10.608], [2.628, 7.058, 8.715], [5.298, 7.05, 7.955], [6.586, 6.3, 8.547], [7.99, 9.653, 12.867], [7.691, 7.498, 8.612], [9.089, 6.658, 10.946], [1.378, 5.684, 6.951], [10.146, 1.712, 11.136], [0.94, 0.877, 14.782], [9.183, 2.186, 9.927], [0.512, 0.38, 10.944], [4.754, 1.205, 6.438], [3.985, 2.627, 6.775], [7.087, 0.45, 10.673], [0.338, 3.113, 11.611], [5.816, 10.239, 8.408], [1.142, 0.468, 6.22], [0.442, 0.518, 16.312], [9.658, 3.0, 8.66], [0.305, 10.25, 13.877], [2.437, 2.69, 6.226], [7.899, 2.981, 14.896], [10.167, 6.987, 8.406], [9.1, 6.171, 12.53], [2.72, 3.001, 10.689], [6.636, 1.502, 13.022], [7.506, 3.908, 5.312], [1.38, 8.221, 10.683], [5.688, 10.466, 10.001], [3.308, 9.922, 7.53], [4.755, 4.827, 13.503], [5.055, 7.336, 6.368], [0.535, 9.49, 10.073], [9.072, 7.503, 9.526], [6.099, 6.198, 10.114], [9.01, 1.549, 12.304], [9.486, 9.01, 9.925], [6.905, 1.674, 14.617], [1.452, 8.335, 6.626], [1.031, 9.946, 8.627], [2.336, 6.914, 10.326], [2.168, 3.781, 13.175], [5.306, 8.948, 6.144], [1.746, 5.472, 10.92], [6.003, 7.0, 12.412], [5.923, 6.235, 5.502], [10.247, 4.506, 8.812], [1.723, 9.815, 7.205], [6.281, 4.722, 6.074], [6.855, 5.044, 7.563], [4.933, 3.802, 6.146], [8.547, 2.899, 7.481], [9.44, 5.187, 6.408], [0.447, 2.175, 8.075], [0.943, 2.064, 6.505], [4.836, 10.209, 7.103], [1.818, 3.953, 11.621], [4.08, 5.536, 14.766], [2.069, 8.237, 18.347], [2.145, 1.544, 19.509], [0.513, 6.513, 23.624], [0.508, 8.954, 23.686], [9.262, 2.566, 23.263], [2.258, 6.562, 21.666], [4.008, 6.512, 23.623], [2.26, 1.314, 21.682], [2.258, 7.808, 23.255], [4.008, 9.295, 18.472], [2.432, 2.763, 17.282], [9.259, 9.287, 21.872], [5.818, 10.484, 18.244], [5.761, 2.566, 23.263], [0.546, 2.787, 19.49], [5.744, 6.65, 19.512], [7.384, 2.583, 19.559], [0.543, 9.371, 17.604], [5.756, 6.566, 21.665], [9.026, 0.315, 17.876], [0.512, 5.149, 22.147], [2.259, 4.032, 21.866], [7.51, 8.955, 23.688], [0.51, 3.711, 23.682], [5.748, 5.137, 18.042], [9.259, 7.81, 23.256], [7.41, 7.884, 19.721], [2.479, 1.458, 14.89], [9.215, 2.944, 17.767], [3.828, 2.714, 19.735], [4.023, 5.348, 19.957], [9.251, 1.522, 19.519], [4.01, 10.401, 22.164], [9.62, 8.413, 18.63], [9.262, 6.562, 21.669], [1.99, 3.711, 15.157], [7.511, 10.402, 22.166], [5.761, 4.037, 21.868], [7.511, 1.269, 23.64], [2.26, 2.564, 23.264], [0.51, 10.401, 22.164], [9.263, 4.032, 21.864], [7.513, 5.149, 22.145], [0.513, 1.267, 23.64], [4.008, 8.953, 23.684], [9.126, 6.729, 19.6], [4.011, 1.267, 23.639], [5.641, 8.011, 17.948], [4.06, 7.841, 19.886], [9.179, 5.542, 18.011], [7.72, 8.729, 16.27], [5.761, 9.291, 21.876], [7.513, 3.711, 23.678], [5.76, 1.318, 21.682], [5.759, 7.809, 23.255], [3.982, 0.131, 20.052], [3.946, 4.059, 18.123], [0.495, 5.765, 19.945], [4.009, 5.148, 22.147], [2.259, 9.287, 21.873], [7.638, 0.121, 20.05], [9.261, 1.313, 21.683], [0.498, 0.212, 19.894], [7.508, 6.514, 23.618], [4.188, 9.706, 16.317], [2.39, 6.626, 19.569], [3.861, 4.271, 15.866], [0.473, 4.74, 15.976], [4.009, 3.71, 23.68], [7.554, 9.339, 18.328], [3.91, 1.235, 16.407], [5.648, 1.521, 19.537], [0.233, 8.226, 15.992], [4.877, 6.726, 15.409], [5.12, 2.396, 17.689], [0.145, 2.367, 14.664], [7.988, 4.931, 12.594], [2.557, 0.26, 17.933], [0.514, 6.498, 14.923], [5.277, 3.624, 10.634], [0.389, 4.374, 18.097], [9.28, 3.484, 13.419], [2.275, 5.305, 18.078], [10.335, 5.254, 13.178], [5.761, 8.406, 15.83], [9.248, 7.332, 13.681], [7.493, 5.42, 20.055], [2.443, 5.898, 14.648], [7.559, 4.189, 18.249], [5.967, 4.942, 12.023], [9.225, 1.697, 16.249], [9.043, 9.221, 14.501]]}, "structure_after_r2SCAN": {"cell_angstrom": [10.5, 10.5, 29.0], "elements": "O Si O Si O O Si Si O Si O Si O O O O Si O O O O Si Si O O O Si O O O O O Si O O O O Si O O O O Si O O Si Si Si O O O Si O O Si O O O O O O Si Si O O O O O Si Si Si Si O Hf O O Hf O O O Hf Hf O O O Hf O Hf O Hf O O Hf O O O O Hf O O O O O Hf Hf O O Hf Hf O O Hf Hf O Hf O O Hf O O O O O O O O Hf O Hf O Hf O O O O O O Hf O O O Hf Hf Hf O O O O O O Sc O Sc Sc O O In O O O In Sc Sc Sc", "tags": "00111000011111000101011110011001010101110110101111110011011000000000001111222222211212111121222212111111212122222222212111122221112212121111211111111111111111111111", "positions_angstrom": [[10.264, 2.8, 5.59], [2.263, 7.018, 7.134], [5.26, 1.625, 15.063], [7.556, 0.59, 12.105], [3.755, 7.051, 11.048], [3.798, 2.827, 8.379], [10.419, 5.594, 7.63], [8.931, 3.667, 6.099], [3.517, 6.931, 6.131], [5.324, 7.478, 11.06], [4.477, 1.068, 10.247], [4.127, 2.663, 9.984], [7.759, 0.606, 15.035], [5.374, 9.018, 10.62], [2.628, 7.058, 8.715], [5.298, 7.05, 7.955], [6.586, 6.3, 8.547], [7.821, 9.688, 12.777], [7.691, 7.498, 8.612], [9.034, 6.645, 10.888], [1.378, 5.684, 6.951], [10.112, 1.709, 11.111], [0.74, 0.898, 14.65], [9.153, 2.16, 9.893], [0.5, 0.39, 10.934], [4.754, 1.205, 6.438], [3.985, 2.627, 6.775], [7.062, 0.504, 10.579], [0.281, 3.128, 11.545], [5.816, 10.239, 8.408], [1.142, 0.468, 6.22], [0.212, 0.565, 16.176], [9.658, 3.0, 8.66], [0.097, 10.272, 13.756], [2.437, 2.69, 6.226], [7.711, 3.048, 14.782], [10.167, 6.987, 8.406], [8.958, 6.182, 12.46], [2.686, 3.006, 10.665], [6.534, 1.602, 12.864], [7.506, 3.908, 5.312], [1.385, 8.232, 10.686], [5.649, 10.483, 9.985], [3.308, 9.922, 7.53], [4.529, 4.894, 13.353], [5.055, 7.336, 6.368], [0.534, 9.495, 10.071], [9.068, 7.517, 9.502], [6.083, 6.22, 10.11], [8.947, 1.559, 12.252], [9.488, 9.013, 9.923], [6.722, 1.747, 14.471], [1.452, 8.335, 6.626], [1.031, 9.946, 8.627], [2.331, 6.918, 10.32], [2.064, 3.774, 13.128], [5.306, 8.948, 6.144], [1.717, 5.485, 10.891], [5.996, 7.031, 12.411], [5.923, 6.235, 5.502], [10.247, 4.506, 8.812], [1.723, 9.815, 7.205], [6.281, 4.722, 6.074], [6.855, 5.044, 7.563], [4.933, 3.802, 6.146], [8.547, 2.899, 7.481], [9.44, 5.187, 6.408], [0.447, 2.175, 8.075], [0.943, 2.064, 6.505], [4.836, 10.209, 7.103], [1.769, 3.959, 11.575], [3.841, 5.591, 14.613], [1.787, 8.308, 18.186], [1.882, 1.589, 19.322], [0.216, 6.57, 23.418], [0.211, 9.012, 23.479], [8.966, 2.624, 23.056], [1.962, 6.62, 21.459], [3.711, 6.569, 23.416], [1.963, 1.372, 21.475], [1.962, 7.866, 23.048], [3.73, 9.334, 18.268], [2.183, 2.822, 17.051], [8.962, 9.344, 21.666], [5.539, 10.55, 18.031], [5.465, 2.624, 23.057], [0.286, 2.829, 19.292], [5.46, 6.708, 19.303], [7.093, 2.649, 19.358], [0.264, 9.449, 17.48], [5.459, 6.624, 21.458], [8.757, 0.379, 17.693], [0.215, 5.207, 21.941], [1.963, 4.09, 21.66], [7.214, 9.012, 23.481], [0.213, 3.769, 23.475], [5.458, 5.207, 17.842], [8.963, 7.868, 23.049], [7.114, 7.937, 19.526], [2.274, 1.453, 14.731], [8.944, 3.003, 17.616], [3.543, 2.765, 19.535], [3.73, 5.401, 19.755], [8.962, 1.586, 19.33], [3.713, 10.459, 21.957], [9.32, 8.476, 18.462], [8.966, 6.62, 21.462], [1.761, 3.752, 15.086], [7.214, 10.46, 21.959], [5.464, 4.095, 21.662], [7.214, 1.327, 23.434], [1.964, 2.622, 23.057], [0.213, 10.459, 21.958], [8.967, 4.09, 21.658], [7.216, 5.206, 21.938], [0.216, 1.325, 23.434], [3.711, 9.01, 23.477], [8.83, 6.785, 19.396], [3.714, 1.324, 23.432], [5.376, 8.07, 17.74], [3.782, 7.883, 19.674], [8.875, 5.615, 17.797], [7.476, 8.776, 16.102], [5.464, 9.348, 21.67], [7.217, 3.769, 23.472], [5.464, 1.376, 21.475], [5.462, 7.866, 23.048], [3.707, 0.172, 19.854], [3.678, 4.129, 17.931], [0.196, 5.806, 19.737], [3.713, 5.206, 21.94], [1.962, 9.345, 21.666], [7.35, 0.185, 19.847], [8.964, 1.371, 21.476], [0.222, 0.248, 19.672], [7.211, 6.572, 23.412], [3.928, 9.744, 16.112], [2.102, 6.677, 19.366], [3.66, 4.341, 15.726], [0.2, 4.772, 15.842], [3.712, 3.767, 23.473], [7.28, 9.393, 18.137], [3.704, 1.265, 16.212], [5.371, 1.57, 19.336], [-0.034, 8.29, 15.875], [4.615, 6.811, 15.218], [4.866, 2.466, 17.507], [-0.043, 2.396, 14.55], [7.866, 4.932, 12.497], [2.332, 0.336, 17.74], [0.288, 6.542, 14.83], [5.254, 3.617, 10.582], [0.087, 4.445, 17.94], [9.149, 3.512, 13.316], [1.989, 5.36, 17.879], [10.193, 5.271, 13.106], [5.521, 8.483, 15.617], [9.066, 7.344, 13.601], [7.204, 5.464, 19.846], [2.198, 5.928, 14.54], [7.265, 4.244, 18.017], [5.85, 4.951, 11.969], [9.011, 1.752, 16.102], [8.847, 9.24, 14.42]]}, "run_times": ["melt and quench of 2 cells with the learned potential PET-MAD, 64 runs (164 atoms): 2,433 to 5,319 s each on 4 vCPUs (AMD EPYC, Intel Xeon).", "r²SCAN relaxation, 126 runs (164 atoms): 102 to 1,076 s each on 16 vCPUs (AMD EPYC, Intel Xeon).", "HSE06 single point, 4 runs (164 atoms): 652 to 1,494 s each on 16 vCPUs (AMD EPYC, Intel Xeon)."]}